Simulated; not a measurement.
{"formula": "SrHfS3", "space_group": "Pnma", "property": "point defect", "of": {"defect": "Al on Hf's site"}, "method": {"name": "r²SCAN supercell at one k-point, searched from several starting structures in PBEsol, corrected for its size, and set against HSE06's band edges", "program": "VASP 6.6.1, with our DFT code for the band edges and the permittivity, and pydefect 0.10.1 for the correction", "known_error": "Twenty-four acceptors' levels were 0.26 eV from measured ones on average, and mostly too deep; formation energies were 0.5 eV off for Schottky and Frenkel pairs, nearly all in halides, and a like calculation of neutral oxygen vacancies was 0.8 eV off."}, "notes": ["Charges from +3 to −1 were calculated, in a supercell of 60 atoms whose images lie 9.8 Å apart. There, at one mean-value k-point, away from Γ, VASP relaxed 19 defect structures with PBEsol, and then, with r²SCAN, the best at each charge that the defect held. A relaxation stops, often at its first step in the second functional, once it is predicted to gain under 4 meV more in the first or 8 meV in the second, and that gain is counted. One that runs out of steps may have up to 50 meV left. The size correction (after Kumagai and Oba) uses a static permittivity of 36 to 40 by axis.", "This Al has no valence electron left to give once the defect's charge is −1, so at +3 the further holes are on the host's atoms. Only the nearest neighbours are listed, so longer bonds may be left out.", "The remaining notes are on the crystal's structure and ground state.", "The gap in r²SCAN is typically 20 to 30% too narrow, by our tests.", "With spin–orbit coupling a gap in r²SCAN is usually too narrow, so it needn't be nearer the real one than the gap without."], "caution": "Some of these results are doubtful; see the notes after them.", "values": {"host_band_gap_eV": 2.32, "stable_charges": [3, -1], "further_charges_may_be_stable": true, "transition_levels": [{"charges": "+3/-1", "above_valence_band_eV": 0.7, "below_conduction_band_eV": 1.63}], "formation_energy_with_fermi_level_at_valence_band_top_eV": {"+3": -0.58, "+1": 1.1, "-1": 2.21}, "formation_energy_with_fermi_level_in_mid_gap_eV": 1.04, "growth_for_these_energies": {"favours_the_defect": "most", "chemical_potentials_from_elements_at_0_K_eV": {"Al": -3.49, "Hf": -5.52}, "in_equilibrium_with": ["elemental S", "solid SrS from the Materials Project", "solid SrAl₂S₄ from the Materials Project"]}}, "structure": {"cell": {"a": 7.088, "b": 9.746, "c": 6.741}, "sites": [["Sr", "4c", 0.0768, 0.25, 0.4768], ["Hf", "4a", 0, 0, 0], ["S", "4c", 0.4823, 0.25, 0.5941], ["S", "8d", 0.1981, 0.548, 0.694]], "relaxed_in": "r²SCAN", "starting_structure": "a calculated one from the Materials Project"}, "ground_state": {"method": "r²SCAN", "program": "our DFT code", "energy_above_hull_meV_per_atom": 7, "magnetic_order": "none"}, "notes_on_the_results": {"notes": ["Aligned by the mean electrostatic potential, HSE06's valence-band top lies 0.35 eV below r²SCAN's, and its conduction-band bottom 0.14 eV above r²SCAN's, whose gap is 1.83 eV with the supercell's settings. These values leave out spin–orbit coupling, which narrows the ground state's gap by 0.11 eV. Unless it is said below, a deep level stays put while those edges move, so its depth changes by that edge's shift.", "The level (+3/−1) is where those two charges cross, but the charge +2 may be stable between them, since its electron might trap itself in so polar a crystal, and no distortion that would trap it was calculated. Whatever that state's energy, the charges +3 and +1 cross 0.84 eV above the valence-band top and 1.48 eV below the conduction-band bottom. The charge of −1 may not be stable at all, since the state at a charge of +2 may lie lower.", "At a charge of −1, it has 6 S at 2.45 to 2.52 Å, where Hf had 6 S at 2.52 to 2.55 Å. At a charge of +3, it has 4 S at 2.17 to 2.33 Å, where Hf had 6 S at 2.52 to 2.55 Å (of which 2 S are now 3.18 to 3.35 Å away), and lies 0.9 Å off the site, and one S atom has moved 2.1 Å off its site, and two S have formed a bond of 2.07 Å.", "At a charge of +1 it or the atoms near it can rearrange, but the best such structure that was found misses being stable by 0.29 eV where it comes nearest: it has 5 S at 2.25 to 2.55 Å, where Hf had 6 S at 2.52 to 2.55 Å (of which 1 S is now 2.74 Å away), and lies 0.4 Å off the site, and one S atom has moved 1.2 Å off its site, and two S have formed a bond of 2.12 Å.", "The following capture's numbers are only for information, and aren't settled, since one of its two states is never stable. At a charge of 0 the defect can capture an electron from the conduction-band bottom, which frees 2.08 eV. The atoms then move, by 3.2 amu^½ Å in mass-weighted distance, and give 0.62 eV to phonons, so the emission peaks at 1.46 eV. Of that relaxation, 0.17 eV is the correction for the cell's size, mostly for the ions' polarisation beyond it. The motion and its forces are only those within the cell. By the forces that set off that motion, the phonons' mean energy is 29 meV, and so the Huang–Rhys factor is 22. That makes the band 0.32 eV wide at half its height in the cold, and 0.44 eV at 300 K. The two states' parabolas cross 0.86 eV up, which is the classical barrier to capture without light. Any error in HSE06's gap passes into these energies. This capture is at the level (0/−1), 0.24 eV above the valence-band top and 2.08 eV below the conduction-band bottom. That isn't among the levels above, since the state at a charge of 0 misses being stable by 0.46 eV where it comes nearest. In that state the hole traps itself. It is shared by two S, which close from 3.50 to 3.16 Å and hold 42% and 26% of its orbital.", "These further numbers aren't settled. A state at a charge of +2 isn't counted, since this method can't put a further, loosely held hole on the same footing as the trapped first one. If it is counted, then by r²SCAN's own states, at +3, +2, +1 and −1, without the trapped one, (+3/−1) lies 0.70 eV above the valence-band top, and the metastable (+3/+2) lies 1.09 eV above the valence-band top.", "With the Fermi level at the valence-band top, the formation energy is 1.97 eV at a charge of 0. By these runs that charge is never stable.", "With the Fermi level less than 0.19 eV above the valence-band top, or less than 0.12 eV below the conduction-band bottom, its energy is below zero, so it would form until it had pushed the Fermi level back.", "The remaining notes are on the crystal's structure and ground state.", "The crystal lies 7 meV per atom above another structure of this formula, one from OQMD in space group Pnma too but with its atoms arranged differently."]}, "run_times": {"this_property": ["Our DFT code, r²SCAN single point (20 atoms, 24 k-points): 33 s on 4 vCPUs (AMD EPYC).", "Our DFT code, HSE06 single point with band energies (20 atoms, 24 k-points, bands at 5 k-points): 4.3 min on 16 vCPUs (AMD EPYC).", "Our DFT code, r²SCAN single point with band energies (20 atoms, 54 k-points, bands at 4 k-points): 37 s on 4 vCPUs (AMD EPYC).", "Our DFT code, r²SCAN DFPT Γ-point phonons, permittivity and Born charges with their ground state (20 atoms, 36 k-points, further k-points of its own for the field's response): 3.1 min on 16 vCPUs (AMD EPYC).", "pydefect, finite-size charge corrections, 26 runs: 2 to 5 s each on 4 vCPUs (AMD EPYC), summing to 61 s.", "Its runs, timed or not, include those on the perfect crystal, and any on an element, but not those behind its hull of competing phases."]}}